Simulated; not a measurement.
{"material": "amorphous SiO₂/largely crystalline HfO₂ with an oxide layer of 50% Ta and 50% Y", "family": "dipole layers between amorphous silica and largely crystalline hafnia", "design": {"dopant": "Y", "codopant": "Ta", "share": 50}, "added_cations_1e14_per_cm2": {"Ta": 3.63, "Y": 3.63}, "method": "Learned potentials made this structure. NEP89 quenched the two films, and PET-MAD relaxed them, and then, with every mass set to 25 u, melted the middle of the stack at 5000 K, held it at 3200 K for 4.5 ps, cooled it to 1400 K in 9 ps and then to 100 K, and relaxed it. r²SCAN at 500 eV (PAW, Γ point, dipole correction) then relaxed it for up to 12 steps, towards 0.12 eV/Å. Atoms tagged 0 stayed where the potentials put them, and those tagged 2 moved as one body. The undoped stacks' and crystalline oxides' values were calculated beforehand in the DFT code, with the same PAW files. A threshold shift is the vacuum step of a blank, which is the same stack with a layer of HfO₂, less this stack's.", "check_against_measurements": "This method missed its check: for six elements, differences between mean shifts were 0.32 V off, where 0.25 was allowed and predicting no change gives 0.44. That supports a large change's direction, and not its size. The other quantities are unchecked. Measured with Y alone, in other stacks: −0.14 V for 0.1 nm of its oxide, and −0.22 V for 0.7 nm (Zheng et al., IEEE Transactions on Electron Devices, 2022).", "limits": "There is no silicon channel, gate metal or fixed charge, and the layer was put at the interface by hand. The potentials have no explicit long-range electrostatics. PET-MAD's energies favour large dipoles more than r²SCAN's do, so it probably exaggerates differences between layers. The slab's free faces can set its gap. The melt's height is fixed by an assumed volume for each oxide, which the added thickness mostly repeats.", "note": "This is one small glass. Its step scatters from glass to glass by 0.6 to 1.2 V, depending on the layer, so only the mean of many is a prediction. A state's shares are as the DFT code divides it among the atoms, and another division would give other shares.", "zero_of_the_shifts": "The blank only adds HfO₂ to HfO₂, which should shift nothing, yet its vacuum step lies 0.26 ± 0.05 V from that of the stack with no layer, for an unknown cause. So the zero of these shifts is unsure by about that much, and those from the blank were mostly more negative than the measured ones. This layer's mean shift is negative from the blank and positive from the stack with no layer, so the calculation doesn't show which way it moves a threshold.", "threshold_shift_of_all_cells_V": {"mean": -0.255, "standard_error": 0.076, "cells": 125, "mean_from_the_stack_with_no_layer": 0.014}, "r2SCAN": {"vacuum_step_hafnia_less_silica_eV": -1.075, "slab_gap_eV": 4.024, "highest_filled_state_shares": {"Si": 0.0, "O": 0.95, "Hf": 0.05, "Ta": 0.0, "Y": 0.0}, "lowest_empty_state_shares": {"Si": 0.0, "O": 0.37, "Hf": 0.11, "Ta": 0.51, "Y": 0.01}, "threshold_shift_V": -0.72, "largest_force_left_eV_per_angstrom": 0.618, "dopants": {"Ta": {"effective_coordination_number": 4.95, "oxygen_bond_angstrom": 1.937, "share_of_its_oxygens_on_Si": 0.05, "share_of_its_oxygens_on_Hf": 0.71}, "Y": {"effective_coordination_number": 4.44, "oxygen_bond_angstrom": 2.199, "share_of_its_oxygens_on_Si": 0.28, "share_of_its_oxygens_on_Hf": 0.56}}, "Si_O_Si_bridges": 45, "oxygens_on_one_Si": 6, "O_O_bonds": 0}, "structure_from_the_learned_potentials": {"cell_angstrom": [10.5, 10.5, 30.0], "elements": "Si O O Si O O Si O O O O O O O O O O O Si Si O Si O O O O Si Si O O Si O O Si Si O Si O Si Si O O O O Si Si O O O O O O O Si Si O O O Si Si Si O O Si O O O Si O O O Si O O O O Hf O O O O Hf O O O O Hf O O O O O O Hf O Hf O O Hf O O O O Hf Hf Hf Hf Hf O Hf Hf Hf Hf O Hf Hf Hf O Hf O O O O Hf O Hf O O O O O O O O O O Hf O O Hf O Hf O O O O O Ta O Ta O Ta Y O Y O O Y Y O O O O O Ta O O O", "tags": "001001101000110110010000100110111011001001111000011011011100100101110101111211211112112222121222212212221121211121221122111221112212122211222112111111111111111111111111", "positions_angstrom": [[9.808, 4.388, 6.258], [6.827, 3.411, 8.052], [9.122, 5.978, 11.945], [0.954, 9.727, 6.706], [6.502, 7.398, 5.71], [4.917, 6.594, 10.124], [2.982, 4.519, 9.462], [2.878, 5.903, 8.614], [8.605, 7.592, 10.028], [0.759, 0.532, 5.72], [5.803, 4.938, 6.262], [9.678, 7.114, 7.714], [3.33, 4.665, 14.722], [1.684, 6.514, 15.697], [9.866, 4.404, 7.873], [3.348, 8.505, 9.512], [0.682, 1.482, 10.976], [4.779, 7.23, 7.547], [6.358, 0.833, 6.694], [9.639, 0.861, 11.225], [8.28, 4.0, 5.864], [10.03, 7.358, 6.151], [0.396, 3.266, 5.766], [7.738, 0.859, 7.593], [6.528, 3.741, 10.634], [0.888, 8.255, 6.025], [6.811, 3.658, 6.456], [9.857, 6.922, 10.85], [4.786, 10.003, 11.284], [4.859, 0.7, 7.41], [0.054, 4.48, 9.343], [3.488, 7.64, 11.989], [5.055, 6.342, 15.333], [3.263, 0.778, 7.844], [5.79, 3.152, 9.291], [3.176, 4.969, 11.04], [3.914, 7.117, 8.89], [10.159, 9.804, 7.728], [7.153, 2.781, 11.814], [6.037, 6.415, 6.905], [4.265, 3.652, 8.871], [0.085, 4.066, 13.114], [5.516, 1.612, 9.826], [1.55, 3.787, 9.307], [4.162, 6.185, 11.512], [0.844, 1.93, 6.571], [7.196, 6.24, 8.064], [6.655, 10.052, 5.713], [10.175, 5.834, 5.584], [3.417, 1.736, 11.654], [0.251, 6.012, 9.834], [2.39, 1.992, 7.134], [0.324, 7.918, 11.588], [4.918, 1.145, 11.278], [7.415, 8.677, 6.107], [9.781, 10.459, 12.521], [9.662, 3.851, 10.564], [2.876, 0.855, 9.414], [9.21, 0.554, 8.24], [8.287, 7.394, 8.482], [2.192, 0.972, 10.87], [6.299, 2.237, 5.849], [8.869, 8.301, 5.463], [3.511, 8.989, 11.062], [10.222, 1.77, 7.77], [5.844, 3.872, 14.478], [8.381, 1.838, 11.447], [4.799, 5.109, 14.27], [7.6, 8.695, 7.749], [9.176, 0.236, 9.807], [2.43, 9.941, 7.374], [9.419, 4.409, 12.11], [1.583, 8.416, 19.915], [5.994, 8.663, 17.208], [8.691, 2.93, 15.93], [6.265, 9.034, 24.526], [6.311, 4.182, 18.7], [6.422, 1.006, 16.315], [2.766, 9.037, 24.528], [9.983, 0.588, 16.677], [10.096, 8.105, 14.933], [3.434, 6.104, 16.633], [7.599, 2.694, 18.508], [4.511, 6.631, 22.523], [8.113, 5.227, 18.924], [9.56, 7.896, 20.284], [4.509, 2.633, 24.1], [9.763, 6.595, 24.485], [1.013, 9.356, 22.715], [2.763, 3.782, 24.537], [4.596, 5.653, 18.653], [6.26, 1.34, 24.471], [8.816, 7.538, 17.388], [2.763, 10.471, 22.994], [1.005, 1.386, 22.515], [6.265, 10.472, 22.998], [4.509, 1.381, 22.514], [2.741, 0.422, 20.834], [9.764, 10.475, 23.0], [9.765, 9.039, 24.532], [9.827, 5.363, 20.945], [4.514, 9.354, 22.709], [8.013, 1.384, 22.518], [4.515, 7.887, 24.104], [9.757, 4.43, 18.095], [6.179, 9.429, 18.952], [1.01, 2.633, 24.105], [4.542, 1.262, 20.425], [6.258, 3.782, 24.527], [0.922, 6.652, 20.392], [8.12, 6.492, 20.468], [9.937, 9.466, 19.132], [8.016, 7.888, 24.105], [6.084, 0.134, 20.8], [6.261, 5.222, 23.004], [2.762, 5.223, 23.01], [4.694, 6.763, 20.376], [2.196, 3.256, 20.475], [1.014, 7.89, 24.11], [9.761, 1.343, 24.475], [4.269, 8.556, 19.702], [4.587, 0.291, 18.574], [2.76, 2.149, 18.321], [9.763, 5.225, 23.011], [8.016, 6.634, 22.522], [2.731, 9.297, 18.488], [10.008, 0.225, 20.768], [6.273, 5.373, 20.8], [8.014, 4.108, 22.717], [8.017, 9.356, 22.712], [2.829, 5.761, 20.615], [2.763, 6.594, 24.481], [3.284, 7.864, 17.321], [2.759, 1.34, 24.465], [1.012, 4.109, 22.722], [6.266, 6.592, 24.475], [8.097, 1.34, 17.159], [8.114, 10.204, 18.554], [4.508, 4.105, 22.712], [8.011, 2.636, 24.104], [9.76, 3.784, 24.537], [1.072, 1.552, 20.383], [4.942, 3.168, 19.969], [1.009, 6.636, 22.527], [2.228, 9.925, 11.539], [1.102, 0.23, 18.841], [0.379, 5.976, 18.575], [10.487, 7.271, 16.535], [0.131, 2.637, 18.542], [7.603, 4.279, 15.129], [7.97, 3.812, 12.823], [3.245, 3.895, 19.01], [0.568, 9.036, 13.257], [6.627, 7.77, 20.004], [1.141, 4.452, 14.894], [5.013, 5.652, 12.754], [1.556, 2.543, 15.764], [7.056, 7.2, 16.185], [4.385, 1.522, 16.709], [6.942, 4.959, 16.755], [2.319, 4.696, 17.597], [4.783, 3.484, 17.494], [5.954, 1.806, 12.356], [7.981, 5.954, 14.562], [1.121, 1.379, 17.113], [0.715, 8.657, 17.575], [2.53, 0.131, 16.679], [9.987, 5.194, 16.278]]}, "structure_after_r2SCAN": {"cell_angstrom": [10.5, 10.5, 30.0], "elements": "Si O O Si O O Si O O O O O O O O O O O Si Si O Si O O O O Si Si O O Si O O Si Si O Si O Si Si O O O O Si Si O O O O O O O Si Si O O O Si Si Si O O Si O O O Si O O O Si O O O O Hf O O O O Hf O O O O Hf O O O O O O Hf O Hf O O Hf O O O O Hf Hf Hf Hf Hf O Hf Hf Hf Hf O Hf Hf Hf O Hf O O O O Hf O Hf O O O O O O O O O O Hf O O Hf O Hf O O O O O Ta O Ta O Ta Y O Y O O Y Y O O O O O Ta O O O", "tags": "001001101000110110010000100110111011001001111000011011011100100101110101111211211112112222121222212212221121211121221122111221112212122211222112111111111111111111111111", "positions_angstrom": [[9.808, 4.388, 6.258], [6.827, 3.411, 8.052], [8.81, 5.904, 11.672], [0.954, 9.727, 6.706], [6.502, 7.398, 5.71], [4.969, 6.593, 10.058], [2.989, 4.525, 9.474], [2.878, 5.903, 8.614], [8.697, 7.741, 9.99], [0.759, 0.532, 5.72], [5.803, 4.938, 6.262], [9.678, 7.114, 7.714], [3.36, 5.386, 14.43], [1.693, 7.327, 15.248], [9.866, 4.404, 7.873], [3.355, 8.498, 9.527], [0.675, 1.452, 10.998], [4.779, 7.23, 7.547], [6.358, 0.833, 6.694], [9.645, 0.804, 11.249], [8.28, 4.0, 5.864], [10.03, 7.358, 6.151], [0.396, 3.266, 5.766], [7.738, 0.859, 7.593], [6.56, 3.685, 10.628], [0.888, 8.255, 6.025], [6.811, 3.658, 6.456], [9.795, 6.898, 10.87], [4.787, 10.002, 11.312], [4.859, 0.7, 7.41], [0.041, 4.459, 9.35], [3.593, 7.618, 11.985], [5.335, 6.772, 15.094], [3.263, 0.778, 7.844], [5.789, 3.138, 9.293], [3.254, 4.983, 11.04], [3.914, 7.117, 8.89], [10.159, 9.804, 7.728], [7.156, 2.734, 11.834], [6.037, 6.415, 6.905], [4.265, 3.652, 8.871], [0.083, 4.339, 12.955], [5.491, 1.601, 9.836], [1.554, 3.798, 9.333], [4.277, 6.188, 11.468], [0.844, 1.93, 6.571], [7.196, 6.24, 8.064], [6.655, 10.052, 5.713], [10.175, 5.834, 5.584], [3.388, 1.706, 11.662], [0.205, 5.99, 9.857], [2.39, 1.992, 7.134], [0.286, 7.639, 11.864], [4.896, 1.144, 11.292], [7.415, 8.677, 6.107], [9.83, 10.312, 12.464], [9.627, 3.761, 10.512], [2.869, 0.845, 9.414], [9.21, 0.554, 8.24], [8.287, 7.394, 8.482], [2.175, 0.924, 10.876], [6.299, 2.237, 5.849], [8.869, 8.301, 5.463], [3.526, 8.976, 11.078], [10.222, 1.77, 7.77], [5.81, 4.138, 14.639], [8.373, 1.746, 11.566], [4.947, 5.458, 14.172], [7.6, 8.695, 7.749], [9.157, 0.266, 9.805], [2.43, 9.941, 7.374], [9.332, 4.426, 12.01], [2.144, 9.141, 19.612], [6.568, 9.257, 16.922], [9.099, 3.463, 15.535], [6.891, 9.76, 24.315], [6.944, 4.881, 18.621], [6.995, 1.694, 16.287], [3.393, 9.763, 24.317], [10.569, 1.316, 16.542], [9.689, 8.368, 15.074], [3.505, 6.94, 16.084], [8.544, 3.541, 18.282], [5.137, 7.358, 22.312], [8.632, 5.975, 18.826], [10.201, 8.671, 20.192], [5.136, 3.36, 23.889], [10.389, 7.322, 24.274], [1.639, 10.082, 22.504], [3.389, 4.508, 24.326], [5.302, 6.249, 18.589], [6.887, 2.067, 24.26], [9.069, 8.092, 17.551], [3.39, 11.197, 22.783], [1.632, 2.112, 22.304], [6.891, 11.198, 22.787], [5.135, 2.107, 22.303], [3.364, 1.064, 20.634], [10.39, 11.202, 22.79], [10.391, 9.765, 24.321], [10.449, 6.044, 20.657], [5.14, 10.08, 22.498], [8.64, 2.111, 22.307], [5.141, 8.614, 23.893], [10.277, 5.024, 18.256], [6.725, 10.102, 18.636], [1.637, 3.36, 23.894], [5.15, 1.94, 20.225], [6.884, 4.509, 24.316], [1.547, 7.399, 20.19], [8.702, 7.329, 20.254], [10.53, 10.236, 19.017], [8.642, 8.614, 23.894], [6.674, 0.816, 20.555], [6.888, 5.948, 22.793], [3.388, 5.949, 22.799], [5.31, 7.463, 20.188], [3.047, 3.839, 20.246], [1.64, 8.616, 23.899], [10.387, 2.069, 24.264], [4.838, 9.187, 19.348], [5.106, 0.982, 18.338], [3.327, 2.959, 17.908], [10.389, 5.952, 22.8], [8.643, 7.36, 22.312], [3.338, 10.025, 18.235], [10.624, 0.995, 20.585], [6.901, 6.124, 20.662], [8.64, 4.834, 22.506], [8.643, 10.083, 22.501], [3.411, 6.493, 20.435], [3.39, 7.321, 24.27], [3.658, 8.628, 16.923], [3.385, 2.067, 24.254], [1.638, 4.835, 22.512], [6.892, 7.318, 24.264], [8.734, 2.031, 17.007], [8.684, 10.907, 18.38], [5.135, 4.831, 22.501], [8.638, 3.362, 23.894], [10.387, 4.511, 24.326], [1.739, 2.253, 20.203], [5.65, 3.812, 19.822], [1.635, 7.363, 22.316], [2.215, 9.872, 11.521], [1.746, 0.934, 18.635], [0.898, 6.803, 18.355], [10.686, 7.805, 16.68], [0.825, 3.313, 18.504], [7.722, 4.607, 15.023], [7.95, 3.797, 12.805], [3.96, 4.604, 18.726], [0.502, 8.909, 13.452], [7.171, 8.54, 19.854], [1.102, 5.002, 14.665], [5.284, 5.691, 12.599], [1.943, 3.242, 15.483], [7.551, 7.693, 15.926], [4.952, 2.246, 16.399], [7.37, 5.525, 16.626], [2.98, 5.579, 17.421], [5.436, 4.06, 17.424], [5.914, 1.817, 12.387], [8.174, 6.147, 14.269], [1.734, 2.12, 16.908], [0.993, 9.343, 17.322], [3.084, 0.858, 16.424], [10.365, 5.691, 16.402]]}, "run_times": ["melt and quench of 2 cells with the learned potential PET-MAD, 64 runs (168 atoms): 2,266 to 6,217 s each on 4 vCPUs (AMD EPYC, Intel Xeon).", "r²SCAN relaxation, 128 runs (168 atoms): 132 to 744 s each on 16 vCPUs (AMD EPYC, Intel Xeon).", "HSE06 single point, 4 runs (168 atoms): 416 to 631 s each on 16 vCPUs (AMD EPYC)."]}